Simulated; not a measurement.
{"formula": "YMgBi2", "space_group": "P4/nmm", "property": "electric field gradients and quadrupole couplings", "method": {"name": "r²SCAN+rVV10", "program": "dft", "known_error": "In our tests on 74 crystals, none a known magnet or with a U, 83 quadrupole couplings lay typically 10% from the measured ones, but small ones can be far off, and in four salts with nearly degenerate d orbitals Fe's Mössbauer splittings were mostly 1.6 to 3 times too large."}, "notes": ["The gradients are for atoms at rest. Vzz is the tensor's principal value of largest size. A coupling is the size of eQVzz/h, for the isotope's tabulated quadrupole moment Q (Stone, IAEA, INDC(NDS)-0833, 2021, and for Bi arXiv:2503.19488). A site's number counts its element's sites in the structure's order. The gradients are calculated with harder PAW data than usual, which can change the gradients at elements other than Bi by about a tenth.", "Spin–orbit coupling is left out, which can move the gradients at and beside Bi. In our tests it moved some heavy elements' by next to nothing, and Bi's in Bi₂Se₃ by over half.", "The gradients are those of the magnetic state, whose order, uneven filling of the orbitals or slight distortion can give a site a gradient or an asymmetry that the structure's symmetry forbids. Where it makes a site's atoms differ, the largest is given. An NQR line leaves out the hyperfine field of that order, which would split it.", "The remaining notes are on the crystal's structure and ground state.", "r²SCAN+rVV10 can give a metal moments that are too large, or that the real one lacks, and can choose the wrong order."], "caution": "Some of these results are doubtful; see the notes after them.", "structure": {"origin_choice": 2, "cell": {"a": 4.503, "c": 10.906}, "sites": [["Y", "2c", 0.25, 0.25, 0.2815], ["Mg", "2a", 0.75, 0.25, 0], ["Bi", "2b", 0.75, 0.25, 0.5], ["Bi", "2c", 0.25, 0.25, 0.815]], "relaxed_in": "r²SCAN+rVV10", "starting_structure": "a calculated one from the Alexandria database"}, "values": {"sites": {"Y": {"Vzz_1e21_V_per_m2": -2.58, "asymmetry": 0.0}, "Mg": {"Vzz_1e21_V_per_m2": 0.02}, "Bi1": {"Vzz_1e21_V_per_m2": -64.7, "asymmetry": 0.0, "Vzz_axis": "along c", "isotope": "209Bi", "quadrupole_coupling_size_MHz": 660, "highest_NQR_line_MHz": 110}, "Bi2": {"Vzz_1e21_V_per_m2": 14.6, "asymmetry": 0.0, "Vzz_axis": "along c", "isotope": "209Bi", "quadrupole_coupling_size_MHz": 149, "highest_NQR_line_MHz": 24.8}}}, "ground_state": {"method": "r²SCAN+rVV10", "program": "dft", "energy_above_hull_meV_per_atom": 111, "magnetic_order": "ferromagnetic", "kind_of_order_is_decided_in_this_method": false}, "notes_on_the_results": {"notes": ["By Löwdin's projections, Bi1's p orbital along the axis of Vzz holds 1.36 electrons, and the two across it 1.03 each on average; Bi2's p orbital along the axis of Vzz holds 1.41 electrons, and the two across it 1.43 each on average. These counts move charge from anions to cations, so they compare only between sites with like neighbours, and to about 0.03 electron. In our tests such counts followed large changes of a gradient, but not always those of about 10%.", "At Y and Mg, a coarser mesh of k-points may change the gradient by up to a quarter, or by 0.04 × 10²¹ V/m² where it is small.", "At Mg the asymmetry comes out as 0.00, and 25Mg's coupling and highest NQR line as 0.076 and 0.023 MHz. Only Vzz is given as a value, and it shows only that the gradient is near zero, since in a metal so small a one may be mostly the k-mesh's noise.", "The remaining notes are on the crystal's structure and ground state.", "The magnetic order is undecided, since a rougher run with opposed spins, which are slight within the atomic spheres, ended near or below parallel spins and wasn't followed up."]}, "run_times": {"this_property": ["r²SCAN+rVV10 single point with electric field gradients, 2 runs (8 atoms, spin-polarised, 800 eV cutoff): 2.1 min (1,800 k-points) and 2.4 min (784 k-points) on 16 vCPUs.", "r²SCAN+rVV10 single point (8 atoms, 384 k-points, spin-polarised): 31 s on 16 vCPUs (Intel Xeon).", "Together these used 80 vCPU-minutes."]}}